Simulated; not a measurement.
{"formula": "Eu3CrO6", "space_group": "Cmc2_1", "property": "magnetic ground state among collinear orders", "method": {"name": "r²SCAN", "program": "dft", "known_error": "On oxides and halides that come out as metals without a U in our tests, it told rightly whether a magnet has a net moment or is an antiferromagnet in 25 of 44, and gave moments to 32 of 38 that have no magnetic order. Its competing phases and elements may have used any of our builds. Put on one zero, their energies agreed within 0.13 meV per atom in nine of ten, but about one magnetic run in fifty ended in another state."}, "notes": ["The moments are spins alone, and a site's is that within a sphere whose radius is about 0.4 of its atom's shortest bond.", "A label such as Eu1 counts that element's sites, in the structure's order.", "The polarisation is averaged over about 0.1 eV.", "r²SCAN can make the volume of a compound of divalent Eu 5% too small. It also binds trivalent Eu too weakly, by about 0.6 eV for each Eu atom beyond its usual error, in our test against measurement.", "r²SCAN can give a metal moments that are too large, or that the real one lacks, and can choose the wrong order."], "caution": "Some of these results are doubtful; see the notes after them.", "values": {"magnetic_order": "ferromagnetic", "kind_of_order_is_decided_in_this_method": true, "net_moment_μB_per_formula_unit": 21.0, "magnetisation_T": 1.67, "site_moments_μB": {"Eu1": 6.17, "Eu2": 6.18, "Cr": 1.5, "O1": -0.03, "O4": -0.09}, "spin_polarisation_at_fermi_level_percent": 100, "whole_band_gap_of_the_insulating_spin_eV": 4.06, "list_of_orders": [{"order": "parallel spins", "energy_meV_per_magnetic_atom": 0}, {"order": "spins opposed in none of the Cr–Cr pairs at 5.25 Å, all at 5.51 Å, none of the Eu1–Eu2 pairs at 3.65 Å and none of the Cr–Eu2 pairs at 3.29 Å", "energy_meV_per_magnetic_atom": 6.8}, {"order": "spins opposed in all of the Cr–Cr pairs at 5.25 Å, none at 5.51 Å, all of the Eu1–Eu2 pairs at 3.65 Å and none of the Cr–Eu2 pairs at 3.29 Å", "energy_meV_per_magnetic_atom": 12.1}, {"order": "Cr opposed to Eu (spins opposed in none of the Cr–Cr pairs at 5.25 Å, none at 5.51 Å, none of the Eu1–Eu2 pairs at 3.65 Å and all of the Cr–Eu2 pairs at 3.29 Å)", "energy_meV_per_magnetic_atom": 16.8}]}, "structure": {"cell": {"a": 9.134, "b": 11.543, "c": 5.574}, "sites": [["Eu", "4a", 0, 0.1014, 0], ["Eu", "8b", 0.1963, 0.3967, 0.0335], ["Cr", "4a", 0, 0.3073, 0.5748], ["O", "4a", 0, 0.2901, 0.2587], ["O", "4a", 0, 0.4509, 0.6903], ["O", "8b", 0.1483, 0.2422, 0.7303], ["O", "8b", 0.1594, 0.0128, 0.27]], "relaxed_in": "r²SCAN", "starting_structure": "a guess, made by putting other elements into another crystal's structure, and relaxing or resizing it with learned potentials"}, "ground_state": {"method": "r²SCAN", "program": "dft", "energy_above_hull_meV_per_atom": 17}, "notes_on_the_results": {"notes": ["By their coarse meshes of k-points, the list's energies can be several meV off.", "Its Eu has a moment of about 6 μB, which marks it as trivalent, or nearly so. The real trivalent ion has no moment in its ground state, since its orbital moment, which is left out here, cancels its spin. r²SCAN also puts its one empty majority-spin 4f level at or just above the Fermi level, which closes any real gap or makes it far too narrow.", "This is the lowest state found from 23 collinear starts. The list's distances and energies, per Eu or Cr atom, are from rougher runs with fewer k-points, on the structure relaxed from parallel spins. With the full k-points, and relaxed only where that promised a gain, the best other state lies 6.8 meV per Eu or Cr atom higher. The list leaves out further states, from +13.0 up.", "It is a half-metal, with its gap in the minority spin. r²SCAN puts europium's filled 4f states too high, which often closes a gap, and then makes its magnetic order and spin polarisation unreliable. In that functional the crystal's electrons nearly fill whole bands, so the real one may well be a semiconductor."]}}